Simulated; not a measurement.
{"formula": "C3H4KN7O", "space_group": "P2_1", "property": "surface energy and band edges", "of": {"face": "(1 0 0)", "termination": "half a plane of N, with N at 0.15 Å, K at 0.33 Å, half a plane of N at 0.55 Å and N at 0.79 Å beneath it as cut"}, "method": {"name": "r²SCAN+rVV10 on a slab, with HSE06 for the band edges that are marked so", "program": "dft", "known_error": "In our tests on ten faces, ionisation energies were on average 0.4 eV off in HSE06 and 0.8 in r²SCAN, and up to 1.1 and 1.7 too low (MgO), and seven faces' affinities 0.3 and 0.4 eV off on average, and up to 0.9 and 1.2; the surface energy is untested."}, "notes": ["The band edges are the crystal's own, and leave out the face's states in the gap.", "Layers, chains or molecules can stay where the learned potential left them, with forces under the limit, so the outer atoms' moves are unsure.", "The cut isn't flat, but goes round some atoms.", "The cut breaks 6.4 K–N (2.86 to 3.21 Å) and 2.1 K–O (2.81 Å) bonds per nm², besides 4.3 H···N (1.72 to 1.89 Å) hydrogen bonds, for the two new faces together.", "The slab is bare and stoichiometric. A learned potential (PET-OMat) chose its cut and starting positions, from which r²SCAN+rVV10 relaxed it, with its middle held. A reconstruction may have been missed.", "The remaining notes are on the crystal's structure and ground state.", "The gap in r²SCAN+rVV10 is typically 20 to 30% too narrow, by our tests."], "values": {"surface_energy_J_per_m2": 0.3, "ionisation_energy_eV": 6.02, "electron_affinity_eV": 1.68, "ionisation_energy_hse06_eV": 6.47, "electron_affinity_hse06_eV": 1.21, "gap_at_face_eV": 4.23, "filled_surface_states_above_valence_top_eV": 0.12, "tensile_surface_stress_averaged_over_directions_N_per_m": 0.1, "outer_atoms_move_out_from_slab_middle_A": {"N": 0.1}}, "structure": {"cell": {"a": 3.61, "b": 12.369, "c": 7.589, "beta": 94.21}, "sites": [["K", "2a", 0.0134, 0, 0.165], ["C", "2a", 0.2068, 0.7942, 0.8429], ["C", "2a", 0.3597, 0.142, 0.8106], ["C", "2a", 0.3934, 0.7506, 0.0027], ["O", "2a", 0.4762, 0.5459, 0.5735], ["N", "2a", 0.038, 0.3092, 0.4167], ["N", "2a", 0.0788, 0.4017, 0.3354], ["N", "2a", 0.0725, 0.895, 0.8292], ["N", "2a", 0.1398, 0.739, 0.6923], ["N", "2a", 0.3669, 0.2399, 0.738], ["N", "2a", 0.4906, 0.6449, 0.024], ["N", "2a", 0.4778, 0.8116, 0.1445], ["H", "2a", 0.2544, 0.2661, 0.6133], ["H", "2a", 0.2491, 0.0714, 0.7418], ["H", "2a", 0.3308, 0.5062, 0.4805], ["H", "2a", 0.3495, 0.6145, 0.5917]], "relaxed_in": "r²SCAN+rVV10", "starting_structure": "a measured one from the Crystallography Open Database", "slab": {"atoms": 192, "thickness_A": 21.6, "surface_cell": {"a": 7.59, "b": 12.37, "gamma": 90.0}}}, "ground_state": {"method": "r²SCAN+rVV10", "program": "dft", "energy_above_hull_meV_per_atom": 187, "magnetic_order": "none"}, "notes_on_the_results": {"notes": ["Another cut of this face gives 0.26 J/m²."]}, "run_times": {"this_property": ["The learned potential PET-OMat, first guess at the structure, which DFT may not use (32 atoms): 16 s on 4 vCPUs (AMD EPYC).", "The learned potential PET-OMat, screening and relaxations of candidate slabs, 5 runs (at most 128 atoms): from 5.5 min (1 face) to 21 min (13 faces) on 16 vCPUs, summing to 46 min.", "r²SCAN+rVV10 single point, 28 runs: from 10 s (32 atoms, 54 k-points) to 13 min (192 atoms, 35 k-points, cell with vacuum) on 16 vCPUs, summing to 55 min.", "r²SCAN+rVV10 relaxation in a fixed cell, 10 runs (cell with vacuum): from 93 s (64 atoms, 10 k-points, 13 steps) to 7.4 min (192 atoms, 6 k-points, 8 steps) on 16 vCPUs, summing to 32 min.", "r²SCAN+rVV10 single point with band energies, 5 runs (cell with vacuum): from 46 s (96 atoms, 12 k-points, bands at 21 k-points) to 5.8 min (192 atoms, 6 k-points, bands at 14 k-points) on 16 vCPUs (Intel Xeon), summing to 17 min.", "r²SCAN+rVV10 single point with band energies, 2 runs (32 atoms, bands at 1 k-point): 26 s (20 k-points) and 29 s (24 k-points) on 4 vCPUs (Intel Xeon).", "HSE06 single point with band energies (32 atoms, 20 k-points, bands at 2 k-points): 34 s on 16 vCPUs (AMD EPYC).", "HSE06 single point, 5 runs (cell with vacuum): from 59 s (64 atoms, 4 k-points) to 2.3 min (128 atoms, 2 k-points) on 16 vCPUs, summing to 8.2 min.", "Together these used 42 vCPU-hours.", "These runs were for 9 cuts of its faces together."]}}